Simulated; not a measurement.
{"formula": "La3Rh2Zn2Si4", "space_group": "Immm", "property": "electric field gradients and quadrupole couplings", "method": {"name": "r²SCAN", "program": "dft", "known_error": "In our tests on 74 crystals, 83 quadrupole couplings of various elements lay typically 10% from the measured ones, and within 25% four times in five, though small ones can be far off."}, "notes": ["The gradients are for atoms at rest. Vzz is the tensor's principal value of largest size. A coupling is the size of eQVzz/h, for the isotope's tabulated quadrupole moment Q (Stone, IAEA, INDC(NDS)-0833, 2021). A site's number counts its element's sites in the structure's order."], "caution": "Some of these results are doubtful; see the notes after them.", "values": {"sites": {"La1": {"Vzz_1e21_V_per_m2": -6.2, "asymmetry": 0.01, "Vzz_axis": "along b", "isotope": "139La", "quadrupole_coupling_size_MHz": 30.9, "highest_NQR_line_MHz": 6.62}, "La2": {"Vzz_1e21_V_per_m2": -8.28, "asymmetry": 0.55, "Vzz_axis": "along b", "isotope": "139La", "quadrupole_coupling_size_MHz": 41.2, "highest_NQR_line_MHz": 8.55}, "Rh": {"Vzz_1e21_V_per_m2": 13.8, "asymmetry": 0.32}, "Zn": {"Vzz_1e21_V_per_m2": -3.69, "asymmetry": 0.09, "isotope": "67Zn", "quadrupole_coupling_size_MHz": 10.9, "highest_NQR_line_MHz": 3.26}, "Si1": {"Vzz_1e21_V_per_m2": -2.12, "asymmetry": 0.28}, "Si2": {"Vzz_1e21_V_per_m2": -0.73, "asymmetry": 0.38}}}, "structure": {"cell": {"a": 4.173, "b": 4.233, "c": 25.262}, "sites": [["La", "2a", 0, 0, 0], ["La", "4j", 0.5, 0, 0.1445], ["Rh", "4j", 0.5, 0, 0.4047], ["Zn", "4i", 0, 0, 0.2496], ["Si", "4i", 0, 0, 0.4522], ["Si", "4j", 0.5, 0, 0.3093]], "relaxed_in": "r²SCAN", "starting_structure": "a calculated one from the Open Quantum Materials Database"}, "ground_state": {"method": "r²SCAN", "program": "dft", "energy_above_hull_meV_per_atom": 90, "magnetic_order": "none"}, "notes_on_the_results": {"notes": ["At Rh, Zn, Si1 and Si2, a coarser mesh of k-points may change the gradient by up to a quarter, or by 0.04 × 10²¹ V/m² where it is small."]}, "run_times": {"this_property": ["r²SCAN single point with electric field gradients (11 atoms, 880 k-points): 8 s on 16 vCPUs (AMD EPYC).", "r²SCAN single point with electric field gradients (11 atoms, 400 k-points): 43 s on 4 vCPUs (Intel Xeon).", "Together these used 5.0 vCPU-minutes."]}}